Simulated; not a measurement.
{"formula": "MnZn3", "space_group": "Pm-3m", "property": "magnetic ground state among collinear orders", "method": {"name": "r²SCAN", "program": "dft", "known_error": "On metals of V to Ni other than oxides and halides in our tests, it told rightly whether a magnet has a net moment or is an antiferromagnet in 82 of 96, made strong magnets' net moments 14% too large on average, and gave moments to 13 of 22 that have no magnetic order. Its competing phases and elements may have used one too. Put on one zero, their energies agreed within 0.13 meV per atom in nine of ten, but about one magnetic run in fifty ended in another state."}, "notes": ["The moments are spins alone, and a site's is that within a sphere whose radius is about 0.4 of its atom's shortest bond.", "r²SCAN can give a metal moments that are too large, or that the real one lacks, and can choose the wrong order."], "caution": "Some of these results are doubtful; see the notes after them.", "values": {"magnetic_order": "antiferromagnetic", "kind_of_order_is_decided_in_this_method": true, "net_moment_μB_per_formula_unit": 0.0, "site_moments_μB": {"Mn": [3.55, -3.55]}, "list_of_orders": [{"order": "the ground state's order (spins opposed in 2/3 of the Mn–Mn pairs at 3.81 Å)", "energy_meV_per_magnetic_atom": -40}, {"order": "parallel spins", "energy_meV_per_magnetic_atom": 0}, {"order": "spins opposed in 1/3 of the Mn–Mn pairs at 3.81 Å", "energy_meV_per_magnetic_atom": 32}, {"order": "spins opposed in all of the Mn–Mn pairs at 3.81 Å", "energy_meV_per_magnetic_atom": 217}]}, "structure": {"cell": {"a": 3.809}, "sites": [["Mn", "1a", 0, 0, 0], ["Zn", "3c", 0, 0.5, 0.5]], "relaxed_in": "r²SCAN", "starting_structure": "a measured one from the Crystallography Open Database"}, "measured": ["The measured magnetic order is antiferromagnetic, in ferromagnetic planes that alternate along c, by neutron diffraction (Nakagawa and Hori, Journal of the Physical Society of Japan, 1964).", "A real order can be non-collinear, or repeat over a longer distance than any of the few arrangements that are calculated."], "ground_state": {"method": "r²SCAN", "program": "dft", "energy_above_hull_meV_per_atom": 0}, "notes_on_the_results": {"notes": ["By their coarse meshes of k-points, the list's energies can be several meV off.", "Spins are opposed in 2/3 of the Mn–Mn pairs at 3.81 Å and in 2/3 at 5.39 Å. The spins form alternating (110) layers, 2.7 Å apart.", "This is the lowest state found from four collinear starts. The list's distances and energies, per Mn, are from rougher runs with fewer k-points, on the structure relaxed from parallel spins. With the two compared states relaxed and with the full k-points, this state lies 39 meV per Mn below parallel spins.", "In its magnetic order, a distortion strains the crystal by up to 0.4%, which is averaged out in the structure that is given."]}}